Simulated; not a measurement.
{"formula": "Rb2CrH5", "space_group": "P4/mmm", "property": "band gap and magnetic moments under pressure", "method": {"name": "r²SCAN, from cells of slightly less and more volume with the shape and atoms relaxed, at 0 K", "program": "dft", "known_error": "In our tests of r²SCAN on nine mostly stiff crystals without moments, the gap's dE/d ln V was on average 1.0 eV from the measured one and its dE/dP 7 meV per GPa, though a soft crystal's error per GPa can be many times that, and those tests say nothing of a magnet's slopes."}, "notes": ["The remaining notes are on the crystal's structure and ground state.", "r²SCAN can choose the wrong magnetic order, or give one to a crystal that really has none."], "caution": "Some of these results are doubtful; see the notes after them.", "structure": {"cell": {"a": 6.297, "c": 3.646}, "sites": [["Rb", "2e", 0, 0.5, 0.5], ["Cr", "1a", 0, 0, 0], ["H", "1b", 0, 0, 0.5], ["H", "4j", 0.1951, 0.1951, 0]], "relaxed_in": "r²SCAN", "starting_structure": "a calculated one, made by putting other elements into a structure from the Materials Project or the Crystallography Open Database and relaxing it with the learned potential PET-OMat"}, "values": {"gap_slope_with_pressure_meV_per_GPa": 24.3, "gap_slope_with_log_volume_eV": -0.49, "least_direct_gap_slope_with_log_volume_eV": -0.61, "log_moment_slope_with_log_volume": 0.09, "hydrostatic_bulk_modulus_GPa": 20.0}, "ground_state": {"method": "r²SCAN", "program": "dft", "energy_above_hull_meV_per_atom": 12, "band_gap_eV": 2.68, "magnetic_order": "antiferromagnetic"}, "notes_on_the_results": {"notes": ["With 2% less and more volume (steps of 0.02 in ln V), and the shape and atoms relaxed, in the same magnetic order, the pressure changes by +0.41 and −0.39 GPa, which is a bulk modulus of 20.0 GPa. Each 1% of volume changes a by 0.39% and c by 0.22%.", "The r²SCAN gap changes by +10 meV when squeezed and by −10 meV when stretched, so dE/d ln V is −0.49 eV and dE/dP is 24.3 meV per GPa.", "The least direct gap changes by +12 meV when squeezed and by −12 meV when stretched, so its dE/d ln V is −0.61 eV and its dE/dP is 30.3 meV per GPa.", "The integral of the spin density's size, which is 0.45 μB per atom, changes by −0.16% when squeezed and by +0.18% when stretched, so d ln m/d ln V is 0.09.", "A slope of under 1 eV in the volume is within the method's error, so even its sign is unsure.", "The remaining notes are on the crystal's structure and ground state.", "Without a U, the gap in r²SCAN of a compound with moments on an open d shell can be several times too narrow."]}, "run_times": {"this_property": ["r²SCAN relaxation in a fixed cell, 5 runs (16 atoms, 150 k-points, spin-polarised): from 9 s (1 step) to 18 s (3 steps) on 16 vCPUs (Intel Xeon), summing to 64 s.", "r²SCAN single point with band energies, 3 runs (16 atoms, 150 k-points, bands at 17 k-points, spin-polarised): 5 to 13 s each on 16 vCPUs (Intel Xeon), summing to 26 s.", "Together these used 24 vCPU-minutes."]}}